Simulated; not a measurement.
{"formula": "KNa2TlCl6", "space_group": "R3", "property": "orbital make-up of the electronic states", "method": {"name": "r²SCAN+rVV10, with Löwdin's projections of the states", "program": "our DFT code", "known_error": "In our tests on 61 crystals, our DFT code and VASP agreed within 0.05 eV on a centre and 1 point on a share nine times in ten, but another choice of orbitals often changes a share by 10 to 60% of itself, and typically moves a centre by 0.1 eV, or by 0.3 for an early metal's d and 0.7 for a metal's p."}, "notes": ["Our DFT code projects the states on free atoms' orbitals, made orthogonal by Löwdin's method, and our own script averages over energy, so counts and shares are approximate.", "A shell's centre is the mean energy of the middle 80% of its filled states, over all its element's atoms, and its marks are the means around their 10% and 90% points. Its count includes its share of the bonds, so a formally empty shell has one too.", "Energies are from the valence-band top, and states are counted down to −17 eV. A shell may have gaps between its marks, so its centre is a mean and needn't be a level. Weight in a distant band can pull a mark far out, and the centre too.", "The shares of the highest filled and the lowest empty state are means over any states that are degenerate with them. Those within 0.3 eV can differ, since a flatter band nearby can outweigh that state.", "The rest of the states lies in shells that aren't named, such as most elements' outer s, or in no orbital, as between the atoms. Most metals' empty p shells aren't projected on, so their neighbours' counts and shares take in part of that weight.", "These states are calculated without spin–orbit coupling, which would split Tl 6p.", "The remaining notes are on the crystal's structure and ground state.", "The gap of a halide in r²SCAN+rVV10 is typically 25 to 35% too narrow, by our tests."], "structure": {"cell": {"a": 7.011, "c": 19.037}, "sites": [["K", "3a", 0, 0, 0], ["Na", "3a", 0, 0, 0.1986], ["Na", "3a", 0, 0, 0.7131], ["Tl", "3a", 0, 0, 0.5194], ["Cl", "9b", 0.0233, 0.3447, 0.1142], ["Cl", "9b", 0.0722, 0.715, 0.274]], "relaxed_in": "r²SCAN+rVV10", "starting_structure": "a calculated one from the Alexandria database"}, "values": {"filled_shells": {"K 3p": {"electrons_per_atom": 6.0, "centre_eV": -10.85, "lower_mark_eV": -10.9, "upper_mark_eV": -10.8}, "Tl 6s": {"electrons_per_atom": 1.0, "centre_eV": -5.16, "lower_mark_eV": -11.7, "upper_mark_eV": -4.7}, "Tl 6p": {"electrons_per_atom": 1.3, "centre_eV": null, "lower_mark_eV": null, "upper_mark_eV": -1.8}, "Cl 3p": {"electrons_per_atom": 5.6, "centre_eV": -0.81, "lower_mark_eV": -2.3, "upper_mark_eV": -0.1}}, "shares_within_0.3_eV_of_the_valence_band_top_percent": {"Cl 3p": 98, "the rest": 2}, "shares_within_0.3_eV_of_the_conduction_band_bottom_percent": {"Cl 3p": 48, "Tl 6s": 44, "the rest": 7}, "shares_of_the_highest_filled_state_percent": {"Cl 3p": 98, "the rest": 2}, "shares_of_the_lowest_empty_state_percent": {"Cl 3p": 41, "Tl 6s": 39, "the rest": 19}}, "ground_state": {"method": "r²SCAN+rVV10", "program": "our DFT code", "energy_above_hull_meV_per_atom": 25, "magnetic_order": "none"}, "notes_on_the_results": {"notes": ["Part of Tl 6p lies far down, among the s bands, which pull its lower mark down to −13.3 eV, and can pull its centre too, which comes out at −6.12 eV, so neither is given as a value.", "The highest energy at which K 3p holds most of the states is −10.81 eV, and the next band begins 1.10 eV above that."]}, "run_times": {"this_property": ["Our DFT code, r²SCAN+rVV10 single point with density of states (10 atoms, 5×5×5 k-mesh, 10×10×10 k-mesh for the density of states): 64 s on 16 vCPUs (Intel Xeon)."]}}